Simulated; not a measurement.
{"formula": "InGaF4", "space_group": "C2/c", "property": "relaxed structure and formation energy", "method": {"name": "r²SCAN+rVV10", "program": "dft", "known_error": "On layered crystals in our tests, it missed measured formation enthalpies by 0.08 eV per atom and volumes by 1.9% on average; but in 131 F-rich crystals, r²SCAN+rVV10, mostly without a U, made every volume smaller than the measured one, by 6% on average. Its competing phases and elements may have used any of our builds. Put on one zero, their energies agreed within 0.13 meV per atom in nine of ten, but about one magnetic run in fifty ended in another state."}, "notes": ["A learned potential took the relaxation's first steps, and DFT finished it. No distortion of lower symmetry was looked for, except any that an order of spins or orbitals brings, so the crystal may be unstable against one.", "The hull is built from a list of measured and predicted phases of these elements, in the same method. Most of those were relaxed by a learned potential and then loosely by DFT, which in a few left the potential's cell as it was.", "A label such as F1 counts that element's sites, in the structure's order.", "The formation energy is relative to fcc In, α-Ga and F₂ molecules.", "The gap of a halide in r²SCAN+rVV10 is typically 25 to 35% too narrow, by our tests."], "values": {"formation_energy_eV_per_atom": -2.533, "energy_above_hull_meV_per_atom": 62, "cohesive_energy_eV_per_atom": 4.07, "band_gap_eV": 3.2, "gap_is_direct": false, "least_direct_gap_eV": 3.61, "density_g_per_cm3": 3.91, "volume_Å3_per_atom": 18.43, "magnetic_order": "none", "dimensions_of_bonding": 2, "is_polar": false, "nearest_neighbours_Å": {"Ga–F": 1.85, "In–F": 2.47}, "neighbours": {"In": "4 F (2 at 2.47 and 2 at 2.55 Å) [InF₄, all to one side, with angles of 65, 72, 99 and 111°]", "Ga": "6 F (2 at 1.85 and 4 at 1.93 Å) [GaF₆ octahedron, angles 81 to 103°]", "F1": "2 Ga at 1.93 Å (99° apart)", "F2": "1 Ga at 1.85 Å and 2 In at 2.47 and 2.55 Å"}, "shortest_distances_of_other_pairs_Å": {"Ga–Ga": 2.94, "In–Ga": 3.79}, "lowest_mixture_of_other_formulas": [{"formula": "GaF3", "space_group": "R-3c", "share_of_atoms": 0.444, "formation_energy_eV_per_atom": -2.944, "structure_is_from": "the Materials Project"}, {"formula": "InGaF6", "space_group": "R-3", "share_of_atoms": 0.444, "formation_energy_eV_per_atom": -2.895, "structure_is_from": "Alexandria"}, {"formula": "In", "share_of_atoms": 0.111}], "energy_above_that_mixture_meV_per_atom": 62}, "structure": {"cell": {"a": 6.898, "b": 11.805, "c": 5.873, "beta": 112.34}, "sites": [["In", "4e", 0, 0.1294, 0.25], ["Ga", "4e", 0, 0.496, 0.25], ["F", "8f", 0.0044, 0.3939, 0.5088], ["F", "8f", 0.21, 0.007, 0.6207]], "relaxed_in": "r²SCAN+rVV10", "before_relaxation": {"source": "a calculated one from the Alexandria database", "space_group": "C2/c", "cell": {"a": 7.284, "b": 11.833, "c": 6.05, "beta": 114.2}, "sites": [["In", "4e", 0, 0.1288, 0.25], ["Ga", "4e", 0, 0.5004, 0.25], ["F", "8f", 0.0045, 0.392, 0.5024], ["F", "8f", 0.2178, 0.0005, 0.6109]]}}, "notes_on_the_results": {"notes": ["Through its 4 F, In shares edges with 2 In, and corners with 4 Ga. Through its 6 F, Ga shares edges with 2 Ga, and corners with 4 In.", "The strongest bonds, judged by their lengths, form layers, and the shortest contact between those is In–F at 3.47 Å.", "Another structure of this formula, one from OQMD in space group C2/c too but with its atoms arranged differently, lies 60 meV per atom below the crystal. That structure has a formation energy of −2.593 eV per atom and 13.8 Å³ per atom, and is listed with 12 atoms in its primitive cell. On its own mesh of k-points, that structure's gap is 2.2 eV in r²SCAN+rVV10.", "No moments survive from a start with parallel spins.", "The band gap is indirect, from Γ to a point near k = (0.32, 1, 0). The least direct gap lies at a point near k = (0.34, 1, 0). Here k is in the reciprocal axes of the conventional cell."]}, "run_times": {"relaxation_and_ground_state": ["The learned potential PET-MAD, first guess at the structure, which DFT may not use (12 atoms): 16 s on 4 vCPUs (AMD EPYC).", "r²SCAN+rVV10 single point (12 atoms, 48 k-points, spin-polarised): 15 s on 4 vCPUs (AMD EPYC).", "r²SCAN+rVV10 relaxation, 2 runs (12 atoms): 9 s (192 k-points, 2 steps) and 11 s (48 k-points, 8 steps) on 16 vCPUs (AMD EPYC).", "r²SCAN+rVV10 single point with band energies (12 atoms, 48 k-points, bands at 98 k-points): 15 s on 16 vCPUs (AMD EPYC).", "r²SCAN+rVV10 single point with band energies (12 atoms, 48 k-points, bands at 16 k-points): 9 s on 4 vCPUs (AMD EPYC).", "Together these used 12 vCPU-minutes."]}}